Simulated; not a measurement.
{"formula": "Ba2LaNbO6", "space_group": "C2/m", "property": "Seebeck coefficient against doping and temperature", "of": {"carriers": "electrons"}, "method": {"name": "Boltzmann equation at a constant relaxation time, on r²SCAN's bands with spin–orbit coupling", "program": "The DFT code and BoltzTraP2 26.3.1"}, "notes": ["BoltzTraP2 interpolated the bands from 409 k-points that symmetry leaves distinct, and misses further points near the edges by about 2 meV.", "Each mass is that of one parabolic band with as many electrons and the same conductivity or Seebeck coefficient.", "The values without an axis are for grains of all orientations side by side. In so low a symmetry the axes are the conductivity's principal ones, which are found anew at each doping and temperature.", "While one sign of carrier conducts, the coefficient depends on how the relaxation time changes with energy, and not on its length. The second set of values has scattering in proportion to the density of states, which in doped crystals missed measurements by more, nearly always falling short, and sometimes had the wrong sign.", "Doping only moves the Fermi level in the static crystal's bands, which is crude at 10²¹ per cm³. Phonon drag and polarons are left out, and whether the crystal can be so doped or so heated isn't calculated.", "The remaining notes are on the crystal's structure and ground state.", "In a wide-gap oxide of Ti, V, Nb, Ta, Mo or W, the gap in r²SCAN is typically 0 to 15% below the measured edge of absorption, by our tests."], "caution": "Some of these results are doubtful; see the notes after them.", "values": {"net_doping_per_cm3": [1e+18, 1e+19, 1e+20, 1e+21], "seebeck_coefficient_microvolt_per_K": {"300 K": [-549, -354, -185, -80], "600 K": [-686, -489, -298, -137], "900 K": [-751, -553, -357, -175]}, "seebeck_coefficient_with_scattering_by_density_of_states_microvolt_per_K": {"300 K": [-465, -270, -98, -36], "600 K": [-579, -382, -195, -75], "900 K": [-655, -458, -265, -112]}, "seebeck_coefficient_by_axis_microvolt_per_K": {"best conducting": {"300 K": [-547, -352, -180, -69], "600 K": [-673, -475, -285, -124], "900 K": [-737, -539, -343, -164]}, "second": {"300 K": [-546, -351, -179, -72], "600 K": [-674, -477, -286, -127], "900 K": [-738, -540, -345, -165]}, "third": {"300 K": [-603, -412, -274, -132], "600 K": [-789, -590, -394, -188], "900 K": [-820, -621, -422, -216]}}, "conductivity_over_relaxation_time_1e18_per_ohm_m_s": {"300 K": [0.032, 0.32, 3.1, 28], "600 K": [0.029, 0.29, 2.9, 26], "900 K": [0.026, 0.26, 2.6, 24]}, "conductivity_over_relaxation_time_by_axis_1e18_per_ohm_m_s": {"best conducting": {"300 K": [0.049, 0.49, 4.7, 37], "600 K": [0.041, 0.41, 4.0, 33], "900 K": [0.035, 0.35, 3.4, 30]}, "second": {"300 K": [0.043, 0.43, 4.2, 33], "600 K": [0.037, 0.36, 3.6, 30], "900 K": [0.031, 0.31, 3.1, 27]}, "third": {"300 K": [0.0049, 0.049, 0.52, 13], "600 K": [0.0095, 0.096, 1.0, 15], "900 K": [0.013, 0.13, 1.3, 15]}}, "fermi_level_above_the_conduction_band_bottom_eV": {"300 K": [-0.09, -0.03, 0.04, 0.17], "600 K": [-0.26, -0.14, -0.02, 0.15], "900 K": [-0.46, -0.28, -0.1, 0.12]}, "conductivity_mass_in_electron_masses": {"300 K": [0.87, 0.88, 0.9, 1.0], "600 K": [0.97, 0.97, 0.98, 1.1], "900 K": [1.1, 1.1, 1.1, 1.2]}, "seebeck_mass_in_electron_masses": {"300 K": [1.5, 1.6, 1.8, 2.8], "600 K": [2.2, 2.2, 2.3, 2.7], "900 K": [2.5, 2.5, 2.5, 2.6]}, "highest_power_factor_over_relaxation_time_1e10_W_per_m_K2_s": {"300 K": 18, "600 K": 49, "900 K": 74}, "doping_at_that_power_factor_per_cm3": {"300 K": 7e+20, "600 K": 1e+21, "900 K": 1e+21}, "seebeck_coefficient_at_that_power_factor_microvolt_per_K": {"300 K": -95, "600 K": -137, "900 K": -175}, "with_a_coefficient_of_at_least_100_microvolt_per_K": {"highest_power_factor_over_relaxation_time_1e10_W_per_m_K2_s": {"300 K": 18}, "doping_at_that_power_factor_per_cm3": {"300 K": 6e+20}, "seebeck_coefficient_at_that_power_factor_microvolt_per_K": {"300 K": -100}}, "gap_of_these_bands_eV": 3.59}, "structure": {"cell": {"a": 10.529, "b": 6.092, "c": 6.171, "beta": 125.13}, "sites": [["Ba", "4i", 0.2478, 0, 0.7407], ["La", "2a", 0, 0, 0], ["Nb", "2d", 0, 0.5, 0.5], ["O", "4i", 0.2738, 0, 0.2012], ["O", "8j", 0.0402, 0.2687, 0.3152]], "relaxed_in": "r²SCAN", "starting_structure": "a measured one from the Crystallography Open Database"}, "ground_state": {"method": "r²SCAN", "program": "dft", "energy_above_hull_meV_per_atom": 0, "magnetic_order": "none"}, "notes_on_the_results": {"notes": ["The bands have a gap of 3.59 eV, against a gap of 3.60 eV without spin–orbit coupling. r²SCAN puts empty f bands too low and filled ones too high, so these results would be unreliable if the narrow f bands of La lay near a band edge, which this calculation doesn't tell.", "Within 0.3 eV of their bottom, the conduction bands have minima at the zone-boundary point k = (1, 0, 0) (one valley), at the zone-boundary point k = (0.5, 0.5, −0.5) (2 valleys, 0.11 eV higher), at Γ (one valley, 0.23 eV higher) and at Γ (one valley, 0.29 eV higher). Here k is in the reciprocal axes of the conventional cell. Valleys with a barrier of under 15 meV between them count as one.", "The highest power factor is sought among the dopings of 10¹⁷ to 10²¹ per cm³ that give the coefficient the carriers' own sign, and leave the Fermi level within 0.5 eV of the gap. At 600 and 900 K it is still rising at one of those limits. At 300 K its coefficient is under 100 μV/K in size, so the carriers' own conduction of heat would leave a poor thermoelectric."], "on_the_method": {"known_error": "In our only tests with gaps over 1 eV in r²SCAN, on three oxides and TiCoSb, whose gaps reach 2.2 eV, it fell short of all 14 measured coefficients, typically by a third."}}, "run_times": {"this_property": ["r²SCAN+SOC single point with band energies, 3 runs (10 atoms, 60 k-points): from 13 s (bands at 81 k-points) to 44 s (bands at 300 k-points) on 16 vCPUs (AMD EPYC), summing to 71 s.", "BoltzTraP2, band interpolation and Boltzmann transport (10 atoms, 14 bands, 409 irreducible k-points): 8 s on 4 vCPUs (AMD EPYC).", "BoltzTraP2, band interpolation and search for valleys (10 atoms, 14 bands, 409 irreducible k-points): 4 s on 4 vCPUs (AMD EPYC).", "Together these used 20 vCPU-minutes."]}}